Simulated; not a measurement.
{"formula": "Mg6VO8", "space_group": "Fm-3m", "property": "band gap", "method": {"name": "HSE06, without phonons or spin–orbit coupling", "program": "dft", "known_error": "In our tests on seven magnetic oxides of Ti or V, HSE06's gap was 0.9 to 2.2 eV wider than the measured one."}, "notes": ["Excitations within a partly filled d shell can absorb light far below this gap.", "The remaining notes are on the crystal's structure and ground state.", "r²SCAN+U can choose the wrong magnetic order, or give one to a crystal that really has none.", "A U can give moments to a compound with one d electron that really has none, as it does the metal SrVO₃, and VO₂, whose ions really pair."], "caution": "The crystal's structure or ground state is in some doubt; see the notes after the results.", "structure": {"cell": {"a": 8.399}, "sites": [["Mg", "24d", 0, 0.25, 0.25], ["V", "4a", 0, 0, 0], ["O", "8c", 0.25, 0.25, 0.25], ["O", "24e", 0.2305, 0, 0]], "relaxed_in": "r²SCAN+U (U = 1 eV on V)", "starting_structure": "a calculated one from the Alexandria database"}, "values": {"band_gap_eV": 2.76, "gap_type": "direct", "valence_top_at": "X", "conduction_bottom_at": "X", "least_direct_gap_eV": 2.76, "sizes_of_the_largest_moments_within_atomic_spheres_μB": {"V": 0.79}}, "ground_state": {"method": "r²SCAN+U", "program": "dft", "energy_above_hull_meV_per_atom": 25, "band_gap_eV": 1.11, "magnetic_order": "ferromagnetic", "kind_of_order_is_decided_in_this_method": false}, "notes_on_the_results": {"notes": ["Both edges belong to the majority spin.", "The remaining notes are on the crystal's structure and ground state.", "The magnetic order is undecided, since the lowest states are too close to rank with confidence.", "The gap depends on the order: in r²SCAN+U and on the same k-points, another state, with opposed spins and no net moment, has a gap that is 0.26 eV wider."]}, "run_times": {"this_property": ["HSE06 single point (15 atoms, 48 k-points, spin-polarised): 16 s on 16 vCPUs (AMD EPYC)."]}}